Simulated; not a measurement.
{"title": "Solution and diffusion of B in amorphous MoN", "host": "amorphous MoN", "guest": "B", "method": "Plane-wave PAW DFT in VASP 6.6.1, as means over periodic cells of 100 to 120 atoms that learned potentials quenched. The learned potential PET-MAD-S 1.6 mapped the guest's sites and hops. r²SCAN chose among them, and relaxed the lowest site and the highest saddle. PBEsol and RPBE are single points on those structures, scaled to their own volumes of the host, and may themselves prefer others. The searches, relaxations and vibrations used 400 eV, the k-point (¼, ¼, ¼), Gaussian smearing of 0.15 eV and, for most elements, cheaper PAW files. The final single points used 500 eV, a shifted 2×2×2 mesh and smearing of 0.1 eV, extrapolated to none, with the files B_GW, N_GW_new, Mo_sv. Atoms were moved without spin. r²SCAN's final run was repeated from starting moments for the glass alone, and for another structure if that or a rough test of its own gained over 0.01 eV. The lower counts, and the other methods have no spin. r²SCAN favours moments, so a few μB in a cell needn't mean that the real glass is magnetic. The potential's own forces on the glass alone were subtracted from it, and we added weak springs against the glass's rearrangements, which it puts too low. Sites and tops were ranked by DFT's single points, less the potential's estimate of their further relaxation, and it also chose the steps of DFT's relaxations. The highest saddle was converged on DFT's forces, has a negative curvature along its mode, and was relaxed to both sides. The energies of the other sites and tops are r²SCAN's single points at structures that the potential relaxed, and so are too high, and can lie over the converged saddle. The chain's neighbours and jumps are all the potential's, and its sample of places is spread evenly over the potential's ranking.", "lab_check": "This sort of case hasn't been checked against measurements. For H in metallic glasses, the same calculation mostly gave barriers that were too high, by 30 to 80%, and too low a D.", "known_errors": "Six cells with H, O or F were repeated in r²SCAN in four ways: on a 3×3×3 mesh, at 600 eV with more exact PAW files, relaxed on the final settings, and in a second program (our DFT code). The activation energy of diffusion moved by at most 0.08 eV or 6%, and the solution energy by at most 0.03 eV or 14% for H, and 0.11 eV or 3% for O and F. The search can err by more. A harder map, from another seed, changed neither energy in three cells with H. In six with O or F it left the solution energy alone, and changed the activation energy by −7 to +3%, or once by −13% through a fall of the glass's own. In three with Cl it moved the solution energy by −0.9 to +0.2 eV (up to 70%), and the activation energy by −8 to +39%. Relaxing four more sites in DFT gave a lower total energy in 2 of 12 cells with O or F, by 8 and 24% of the activation energy, perhaps through falls of the glass's own. No other guest had these tests. They came before a further search, with the guest in each host atom's place, which a cell names if it had it. Between the cells of one glass, the activation energy of diffusion has a standard deviation of about 15%. The solution energy's is 0.06 eV for H in alloys and 0.2 eV in nitrides and carbides (of a typical 0.4 eV), 0.2 to 0.3 eV for N, O and F (about 10%), 0.3 to 0.4 eV for B, C and Cl (35 to 50%), and 0.2, 0.45 and 0.7 eV for He, S and Ar (about 20%). Br's is 0.7 eV, as large as its typical value. A smaller difference between two hosts may be chance.", "the_host": {"cells": "3 periodic cells with no surface, chosen from four or five for a low energy and no strong Bragg peak, though so small a cell can be partly ordered or demixed. Learned potentials quenched them from the melt (NEP89, under 1 GPa, at about 400 K/ps; PET-MAD-S 1.6 at about 200 K/ps), with springs to keep hot anions from pairing. The learned PET-MAD-S 1.6 annealed each briefly and kept whichever of 430 or more local disturbances, swaps of unlike atoms among them, lowered it, and r²SCAN relaxed it to about zero stress, in our DFT code, which also gave its density and modulus. Such a glass can still settle further, and a deposited film can be more porous, less pure or crystalline.", "atoms_in_a_cell": {"Mo": 56, "N": 56}, "density_g_cm3": 7.95, "rough_bulk_modulus_GPa": 240.0}, "definitions": "The guest is one added, neutral atom in a cell of fixed size. No atom is taken out, so a slow reaction with the film could end lower. Its solution energy is that of the lowest site found, over the glass and one atom's share of α-rhombohedral B, in the same method. The activation energy of permeation is that of the highest saddle on the lowest chain of hops found that repeats without end, in whichever direction is easiest, from the same zero, and can be negative. That of diffusion is the difference of the two. Both are for a dilute guest that has found the lowest site, with no pores, surfaces or other guests, and none of the three includes vibrations. A chain restores the glass once in each period, so any easier way that leaves it changed, as by trading places with its atoms, is missed. Sites at which the potential shows that the glass has had a fall of its own aren't used. Where DFT still finds that the glass's moves at the site or the saddle lower it without the guest, that energy counts from the lower glass. The guest's own damage can hide such a fall, and none is taken out of the total energies of the chain and the other places. Vibrations are the guest's own, harmonic, with the host held, and at the saddle the two highest count. All three can be real there, since the unstable mode also moves the host. A zero-point term is to be added to its energy. D can be off by several orders of magnitude, and by most when cold. It's the chain's mean squared jump times the quantum harmonic rate from the lowest site over the highest saddle, with no tunnelling, no other sites filled and no other saddles. Its mean over the cells is geometric. A partial volume comes from the rise in pressure and the host's rough bulk modulus, and so does the estimated change at a relaxed volume, which isn't included in any value. Neighbours are at most 15% farther than the nearest atom, or 28% once each distance is divided by the sum of the two covalent radii. atoms_near gives the x, y and z from the guest, in Å, of the atoms within 3.4 Å. Charges are Bader's.", "means_over_the_cells": {"solution_energy_eV": {"r²SCAN": -0.74, "PBEsol": -0.81, "RPBE": -0.59}, "activation_energy_of_permeation_eV": {"r²SCAN": 1.98, "PBEsol": 1.85, "RPBE": 1.91}, "activation_energy_of_diffusion_eV": {"r²SCAN": 2.72, "PBEsol": 2.67, "RPBE": 2.5}, "zero-point_terms_eV": {"r²SCAN": {"activation_energy_of_diffusion": -0.05}}, "log10_of_D_in_m²_per_s": {"25 °C": {"r²SCAN": -52.2, "PBEsol": -51.3, "RPBE": -48.5, "spread": 3.6}, "100 °C": {"r²SCAN": -43.0, "PBEsol": -42.3, "RPBE": -40.1, "spread": 2.9}, "400 °C": {"r²SCAN": -26.8, "PBEsol": -26.4, "RPBE": -25.2, "spread": 1.6}}}, "methods_agree_on_the_sign_of": {"solution_energy": true, "activation_energy_of_permeation": true}, "methods'_spread_as_a_%_of_the_activation_energy_of_diffusion": 8, "by_cell": {"cell 1": {"search": "On the potential, 220 starts, 100 shakes of the lower sites and 851 rough paths gave sites at 151 places over 1 Å apart, and 97 saddles. No saddles were found to join 28 of the paths that were refined, which count by their highest points. In its further search for the lowest site, 1502 starts had the guest in a host atom's place, and that atom in a hole beside it.", "solution_energy_eV": {"r²SCAN": -0.15, "PBEsol": -0.14, "RPBE": 0.07}, "activation_energy_of_permeation_eV": {"r²SCAN": 1.55, "PBEsol": 1.39, "RPBE": 1.41}, "activation_energy_of_diffusion_eV": {"r²SCAN": 1.7, "PBEsol": 1.53, "RPBE": 1.33}, "r²SCAN": {"lowest_site": {"neighbours_Å": "N 1.45, N 1.46, N 1.47, Mo 2.47, Mo 2.47, Mo 2.48", "charge_e": 2.15, "cell's_moment_μB": {"with_the_guest": 0.0, "glass_alone": 0.0}, "wavenumbers_per_cm": "569, 912, 969", "partial_volume_Å³": 0.1, "estimated_change_at_a_relaxed_volume_eV": 0.0, "host's_largest_move_Å": "N 0.99", "without_the_guest": "the glass relaxes back", "atoms_near": "N -1.10 0.52 -0.79; N -0.30 -0.19 1.42; N 0.85 -0.99 -0.68; Mo 0.21 -2.22 1.05; Mo -2.38 -0.32 0.57; Mo -1.31 -1.39 -1.58; N 0.77 2.44 0.50; N 2.53 0.48 1.35; Mo 2.44 1.60 -0.37; N -2.29 1.80 1.18; Mo 1.11 0.20 2.95; Mo -2.31 2.17 -0.83; Mo -1.61 0.78 2.87"}, "highest_saddle": {"neighbours_Å": "N 2.09, Mo 2.10, Mo 2.16, Mo 2.19, Mo 2.19, Mo 2.22", "charge_e": -0.49, "cell's_moment_μB": {"with_the_guest": 0.0, "glass_alone": 0.0}, "wavenumbers_per_cm": "358, 608, 702", "partial_volume_Å³": 7.5, "estimated_change_at_a_relaxed_volume_eV": -0.01, "host's_largest_move_Å": "Mo 0.49", "without_the_guest": "the glass relaxes back", "atoms_near": "N 0.79 -1.02 1.65; Mo -0.02 0.89 1.90; Mo -1.36 -1.20 -1.16; Mo 1.71 1.21 -0.61; Mo -1.08 1.80 -0.64; Mo 1.57 -1.54 -0.33; N -0.03 -2.67 -0.41; N -2.22 1.24 1.08; N -2.36 -1.33 0.60; N 2.18 -0.33 -1.81; N -2.31 0.56 -1.69; N 0.76 2.69 -1.44; Mo 2.65 -0.26 1.82"}, "total_energies_over_the_lowest_site's_on_the_searches'_settings_eV": {"an_even_sample_of_the_places": [["3 Mo, 3 N", 0.7], ["2 Mo, 3 N", 1.37], ["6 Mo, 1 N", 2.46], ["5 Mo, 3 N", 2.87], ["5 Mo, 2 N", 1.98], ["4 Mo, 2 N", 1.95], ["4 Mo, 1 N", 2.55], ["4 Mo, 2 N", 2.57], ["5 Mo, 1 N", 3.61], ["4 Mo, 1 N", 4.31]], "one_period_of_the_chain": [{"from": "5 Mo", "site_eV": 2.06, "jump_Å": 0.7, "through": "5 Mo, 1 N", "converged_saddle_eV": 2.36}, {"from": "5 Mo, 1 N", "site_eV": 2.65, "jump_Å": 1.3, "through": "6 Mo, 1 N", "converged_saddle_eV": 2.2}, {"from": "4 Mo, 1 N", "site_eV": 2.0, "jump_Å": 0.6, "through": "4 Mo, 1 N", "top_eV": 2.08}, {"from": "5 Mo, 2 N", "site_eV": 1.85, "jump_Å": 0.1, "through": "5 Mo, 2 N", "top_eV": 1.92}, {"from": "5 Mo, 2 N", "site_eV": 1.98, "jump_Å": 1.0, "through": "3 Mo, 2 N", "top_eV": 2.4}, {"from": "3 Mo, 2 N", "site_eV": 2.31, "jump_Å": 0.5, "saddle": "none on the potential"}, {"from": "4 Mo, 3 N", "site_eV": 1.46, "jump_Å": 2.5, "through": "3 Mo, 1 N", "rough_path's_top_eV": 2.49}, {"from": "3 Mo, 2 N", "site_eV": 1.49, "jump_Å": 0.6, "through": "3 Mo, 2 N", "top_eV": 1.67}, {"from": "3 Mo, 3 N", "site_eV": 1.31, "jump_Å": 1.7, "through": "3 Mo, 2 N", "rough_path's_top_eV": 1.46}, {"from": "2 Mo, 3 N", "site_eV": 1.23, "jump_Å": 0.0, "saddle": "none on the potential"}, {"from": "2 Mo, 3 N", "site_eV": 1.37, "jump_Å": 1.0, "through": "2 Mo, 2 N", "rough_path's_top_eV": 1.43}, {"from": "4 Mo, 3 N", "site_eV": 0.91, "jump_Å": 0.1, "saddle": "none on the potential"}, {"from": "4 Mo, 3 N", "site_eV": 0.76, "jump_Å": 0.8, "through": "4 Mo, 2 N", "top_eV": 1.5}, {"from": "4 Mo, 2 N", "site_eV": 1.31, "jump_Å": 2.4, "through": "2 Mo, 2 N", "rough_path's_top_eV": 2.39}, {"from": "3 Mo, 3 N", "site_eV": 1.59, "jump_Å": 0.7, "through": "4 Mo, 4 N", "rough_path's_top_eV": 1.72}, {"from": "4 Mo, 4 N", "site_eV": 1.61, "jump_Å": 0.5, "through": "4 Mo, 3 N", "top_eV": 1.61}, {"from": "4 Mo, 3 N", "site_eV": 1.45, "jump_Å": 0.8, "through": "5 Mo, 2 N", "top_eV": 2.12}, {"from": "4 Mo, 2 N", "site_eV": 2.12, "jump_Å": 0.5, "through": "4 Mo, 2 N", "top_eV": 2.21}, {"from": "4 Mo, 3 N", "site_eV": 2.03, "jump_Å": 1.0, "through": "5 Mo, 2 N", "top_eV": 2.38}, {"from": "5 Mo, 2 N", "site_eV": 1.98, "jump_Å": 1.7, "through": "5 Mo, 1 N", "top_eV": 2.53}, {"from": "6 Mo, 1 N", "site_eV": 2.21, "jump_Å": 0.4, "through": "5 Mo, 1 N", "top_eV": 2.35}]}}}, "cell 2": {"search": "On the potential, 220 starts, 100 shakes of the lower sites and 815 rough paths gave sites at 154 places over 1 Å apart, and 71 saddles. No saddles were found to join 17 of the paths that were refined, which count by their highest points. In its further search for the lowest site, 1537 starts had the guest in a host atom's place, and that atom in a hole beside it.", "solution_energy_eV": {"r²SCAN": -1.15, "PBEsol": -1.36, "RPBE": -1.01}, "activation_energy_of_permeation_eV": {"r²SCAN": 2.07, "PBEsol": 1.85, "RPBE": 2.01}, "activation_energy_of_diffusion_eV": {"r²SCAN": 3.22, "PBEsol": 3.21, "RPBE": 3.02}, "r²SCAN": {"lowest_site": {"neighbours_Å": "N 1.46, N 1.50, Mo 2.30, Mo 2.41, Mo 2.48, Mo 2.51, Mo 2.56, Mo 2.61", "charge_e": 1.02, "cell's_moment_μB": {"with_the_guest": 0.0, "glass_alone": 0.0}, "wavenumbers_per_cm": "397, 603, 927", "partial_volume_Å³": 1.4, "estimated_change_at_a_relaxed_volume_eV": 0.0, "host's_largest_move_Å": "N 0.35", "without_the_guest": "the glass relaxes back", "atoms_near": "N -1.21 -0.21 0.77; N 1.03 -1.08 0.10; Mo -1.98 0.41 -1.10; Mo 0.67 -1.03 -2.07; Mo -1.12 1.70 1.41; Mo 2.01 0.21 1.49; Mo 0.68 2.25 -1.03; Mo -0.21 -1.98 1.68; N 1.67 0.72 -1.93; N 2.36 1.83 0.36; N 0.68 -0.42 3.03; N -1.26 -2.93 0.30; N 0.10 3.18 0.77"}, "highest_saddle": {"neighbours_Å": "N 1.43, N 1.45, Mo 2.09, Mo 2.31, Mo 2.40, Mo 2.45, Mo 2.61", "charge_e": 1.51, "cell's_moment_μB": {"with_the_guest": 0.0, "glass_alone": 0.0}, "wavenumbers_per_cm": "267i, 669, 1100", "partial_volume_Å³": 6.6, "estimated_change_at_a_relaxed_volume_eV": -0.01, "host's_largest_move_Å": "Mo 0.41", "without_the_guest": "the glass relaxes back", "atoms_near": "N 0.44 -0.43 1.29; N -0.67 -0.58 -1.15; N 1.30 1.42 -0.71; Mo -0.72 1.67 -1.04; Mo 0.49 -2.25 0.13; Mo 1.18 1.56 1.39; Mo -1.33 0.46 2.00; Mo -2.54 -0.57 -0.24; N 1.66 -1.91 -1.44; N -2.35 -1.52 1.47; Mo -1.03 -0.18 -3.22; Mo 1.78 -0.94 2.73"}, "total_energies_over_the_lowest_site's_on_the_searches'_settings_eV": {"an_even_sample_of_the_places": [["6 Mo, 1 N", 1.47], ["6 Mo, 2 N", 2.41], ["4 Mo, 2 N", 2.38], ["4 Mo, 1 N", 3.29], ["4 Mo, 2 N", 2.93], ["5 Mo, 1 N", 3.31], ["4 Mo, 3 N", 3.14], ["6 Mo, 3 N", 3.55], ["3 Mo, 3 N", 3.73], ["5 Mo, 2 N", 4.03]], "one_period_of_the_chain": [{"from": "3 Mo, 3 N", "site_eV": 2.24, "jump_Å": 1.1, "through": "4 Mo, 2 N", "converged_saddle_eV": 2.94}, {"from": "5 Mo, 2 N", "site_eV": 3.01, "jump_Å": 1.4, "through": "3 Mo, 1 N", "top_eV": 3.22}, {"from": "5 Mo, 1 N", "site_eV": 2.6, "jump_Å": 0.5, "through": "5 Mo, 1 N", "top_eV": 2.84}, {"from": "5 Mo", "site_eV": 2.67, "jump_Å": 1.0, "through": "4 Mo, 1 N", "top_eV": 2.58}, {"from": "5 Mo, 1 N", "site_eV": 2.02, "jump_Å": 0.4, "through": "5 Mo, 1 N", "top_eV": 1.9}, {"from": "5 Mo, 1 N", "site_eV": 1.37, "jump_Å": 0.1, "through": "6 Mo, 1 N", "top_eV": 1.97}, {"from": "6 Mo, 1 N", "site_eV": 1.38, "jump_Å": 1.2, "through": "5 Mo, 1 N", "rough_path's_top_eV": 2.76}, {"from": "4 Mo, 2 N", "site_eV": 2.67, "jump_Å": 0.7, "through": "6 Mo, 2 N", "top_eV": 2.64}, {"from": "4 Mo, 3 N", "site_eV": 2.14, "jump_Å": 0.7, "through": "6 Mo, 2 N", "top_eV": 2.34}, {"from": "5 Mo, 2 N", "site_eV": 2.14, "jump_Å": 2.3, "through": "3 Mo, 2 N", "top_eV": 2.42}, {"from": "6 Mo, 2 N", "site_eV": 0.18, "jump_Å": 2.1, "saddle": "none on the potential"}, {"from": "3 Mo, 2 N", "site_eV": 1.4, "jump_Å": 1.3, "through": "2 Mo, 2 N", "top_eV": 1.64}, {"from": "3 Mo, 3 N", "site_eV": 1.04, "jump_Å": 1.5, "through": "2 Mo, 1 N", "rough_path's_top_eV": 2.24}, {"from": "3 Mo, 2 N", "site_eV": 1.81, "jump_Å": 0.2, "through": "3 Mo, 2 N", "top_eV": 2.59}, {"from": "3 Mo, 3 N", "site_eV": 1.62, "jump_Å": 1.6, "through": "3 Mo, 2 N", "top_eV": 3.07}, {"from": "3 Mo, 3 N", "site_eV": 1.99, "jump_Å": 2.4, "through": "4 Mo, 2 N", "rough_path's_top_eV": 2.58}, {"from": "2 Mo, 3 N", "site_eV": 2.17, "jump_Å": 2.1, "through": "3 Mo, 3 N", "rough_path's_top_eV": 2.47}]}}}, "cell 3": {"search": "On the potential, 220 starts, 100 shakes of the lower sites and 801 rough paths gave sites at 157 places over 1 Å apart, and 62 saddles. No saddles were found to join 19 of the paths that were refined, which count by their highest points. In its further search for the lowest site, 1547 starts had the guest in a host atom's place, and that atom in a hole beside it.", "solution_energy_eV": {"r²SCAN": -0.91, "PBEsol": -0.94, "RPBE": -0.84}, "activation_energy_of_permeation_eV": {"r²SCAN": 2.33, "PBEsol": 2.32, "RPBE": 2.32}, "activation_energy_of_diffusion_eV": {"r²SCAN": 3.24, "PBEsol": 3.26, "RPBE": 3.16}, "r²SCAN": {"lowest_site": {"neighbours_Å": "N 1.42, N 1.44, N 1.48, Mo 2.41, Mo 2.55, Mo 2.66", "charge_e": 2.17, "cell's_moment_μB": {"with_the_guest": 0.0, "glass_alone": 0.0}, "wavenumbers_per_cm": "469, 861, 1089", "partial_volume_Å³": 6.3, "estimated_change_at_a_relaxed_volume_eV": -0.03, "host's_largest_move_Å": "N 0.85", "without_the_guest": "the glass relaxes back", "atoms_near": "N -0.60 1.00 0.80; N 0.58 0.18 -1.31; N -0.15 -1.44 0.31; Mo -0.84 -1.49 -1.71; Mo 1.77 -1.76 -0.47; Mo 1.05 1.47 1.96; N 2.28 1.65 0.23; Mo -2.72 0.48 0.81; N -2.70 -0.96 -0.94; Mo 1.79 1.91 -1.76; Mo -2.16 -2.25 0.66; Mo -1.24 2.96 0.93; Mo 0.50 -2.84 1.73; N -2.25 -0.96 2.32"}, "highest_saddle": {"neighbours_Å": "N 1.97, Mo 2.02, Mo 2.04, Mo 2.25, Mo 2.25, Mo 2.55", "charge_e": -0.52, "cell's_moment_μB": {"with_the_guest": 0.0, "glass_alone": 0.0}, "wavenumbers_per_cm": "209i, 571, 846", "partial_volume_Å³": 7.1, "estimated_change_at_a_relaxed_volume_eV": -0.04, "host's_largest_move_Å": "Mo 0.81", "without_the_guest": "the glass relaxes back", "atoms_near": "N -1.78 -0.85 -0.08; Mo 0.71 -1.21 1.45; Mo -1.45 1.13 -0.89; Mo 0.51 -0.88 -2.00; Mo -0.12 1.58 1.60; Mo 2.48 0.59 -0.22; N -0.69 0.72 -2.67; N 1.90 1.83 1.31; N 2.43 -1.18 -1.35; N -1.33 2.78 0.34; Mo -2.56 -0.49 1.74; N 1.94 1.99 -1.50; N 2.70 -0.90 1.48; N 0.57 -3.18 0.85; Mo -1.50 -2.98 0.30"}, "total_energies_over_the_lowest_site's_on_the_searches'_settings_eV": {"an_even_sample_of_the_places": [["4 Mo, 1 N", 1.64], ["5 Mo, 3 N", 1.71], ["6 Mo, 2 N", 2.61], ["4 Mo, 1 N", 2.5], ["5 Mo, 1 N", 3.0], ["4 Mo, 2 N", 2.64], ["4 Mo, 2 N", 3.33], ["4 Mo, 1 N", 4.07], ["3 Mo, 2 N", 3.92], ["4 Mo, 1 N", 4.46]], "one_period_of_the_chain": [{"from": "6 Mo, 1 N", "site_eV": 2.05, "jump_Å": 2.3, "through": "4 Mo, 1 N", "converged_saddle_eV": 3.33}, {"from": "5 Mo, 1 N", "site_eV": 3.19, "jump_Å": 1.8, "through": "4 Mo, 1 N", "top_eV": 3.38}, {"from": "7 Mo, 1 N", "site_eV": 2.17, "jump_Å": 2.4, "through": "3 Mo, 1 N", "top_eV": 3.22}, {"from": "4 Mo, 1 N", "site_eV": 2.54, "jump_Å": 0.7, "saddle": "none on the potential"}, {"from": "6 Mo, 1 N", "site_eV": 1.77, "jump_Å": 0.2, "through": "6 Mo, 1 N", "top_eV": 1.87}, {"from": "6 Mo", "site_eV": 1.67, "jump_Å": 0.0, "through": "6 Mo", "top_eV": 1.77}, {"from": "6 Mo", "site_eV": 1.92, "jump_Å": 2.9, "through": "4 Mo, 1 N", "rough_path's_top_eV": 2.34}, {"from": "3 Mo, 2 N", "site_eV": 0.99, "jump_Å": 0.7, "through": "2 Mo, 2 N", "top_eV": 0.86}, {"from": "2 Mo, 3 N", "site_eV": 0.61, "jump_Å": 0.9, "through": "2 Mo, 2 N", "top_eV": 0.81}, {"from": "5 Mo, 2 N", "site_eV": 0.61, "jump_Å": 1.3, "saddle": "none on the potential"}, {"from": "4 Mo, 2 N", "site_eV": 1.9, "jump_Å": 0.8, "through": "5 Mo, 2 N", "top_eV": 1.92}, {"from": "3 Mo, 2 N", "site_eV": 2.04, "jump_Å": 0.5, "through": "3 Mo, 2 N", "top_eV": 2.57}, {"from": "3 Mo, 3 N", "site_eV": 2.58, "jump_Å": 0.7, "through": "4 Mo, 2 N", "top_eV": 3.03}, {"from": "4 Mo, 2 N", "site_eV": 2.84, "jump_Å": 0.9, "through": "4 Mo, 2 N", "top_eV": 2.86}, {"from": "4 Mo, 2 N", "site_eV": 2.52, "jump_Å": 2.0, "through": "5 Mo, 1 N", "rough_path's_top_eV": 2.8}, {"from": "5 Mo, 1 N", "site_eV": 2.82, "jump_Å": 0.7, "through": "5 Mo, 1 N", "top_eV": 2.82}, {"from": "4 Mo, 2 N", "site_eV": 2.68, "jump_Å": 0.8, "saddle": "none on the potential"}, {"from": "4 Mo, 2 N", "site_eV": 3.37, "jump_Å": 1.3, "through": "5 Mo, 1 N", "top_eV": 3.46}, {"from": "4 Mo, 1 N", "site_eV": 3.17, "jump_Å": 0.2, "through": "4 Mo, 1 N", "top_eV": 3.2}, {"from": "5 Mo, 1 N", "site_eV": 3.04, "jump_Å": 0.7, "through": "3 Mo, 1 N", "top_eV": 3.52}, {"from": "4 Mo, 1 N", "site_eV": 3.58, "jump_Å": 0.4, "through": "4 Mo, 1 N", "converged_saddle_eV": 3.29}, {"from": "4 Mo, 2 N", "site_eV": 3.31, "jump_Å": 0.6, "through": "5 Mo, 2 N", "top_eV": 3.4}, {"from": "6 Mo, 3 N", "site_eV": 2.44, "jump_Å": 0.5, "through": "5 Mo, 2 N", "top_eV": 2.62}, {"from": "5 Mo, 2 N", "site_eV": 2.58, "jump_Å": 0.7, "through": "5 Mo, 1 N", "top_eV": 3.1}, {"from": "5 Mo, 1 N", "site_eV": 3.19, "jump_Å": 1.9, "through": "4 Mo, 1 N", "top_eV": 3.11}]}}}}, "doubts": ["Some of these results are doubtful; see the notes after them."], "notes_on_the_results": {"doubts": ["In cell 2, a site of the chain moved over 1 Å from all its sites when DFT relaxed it, so the chain may not join there as it does on the potential."]}, "run_times": ["r²SCAN relaxation of the glass alone, in VASP, 3 runs (112 atoms): 520 to 859 s each on 16 vCPUs (AMD EPYC).", "a map of the guest's sites and hops on the learned potential PET-MAD-S 1.6, 3 runs (113 atoms): 4,272 to 9,598 s each on 32 vCPUs (AMD EPYC).", "r²SCAN single points, relaxations and vibrations at the guest's sites, in VASP, 5 runs (113 atoms): 805 to 2,352 s each on 32 vCPUs (AMD EPYC, Intel Xeon).", "final r²SCAN single point without spin, in VASP, 10 runs (112 to 113 atoms): 735 to 1,438 s each on 32 vCPUs (AMD EPYC, Intel Xeon).", "final r²SCAN single point with spin, in VASP, 3 runs (112 atoms): 1,580 to 3,247 s each on 32 vCPUs (AMD EPYC).", "r²SCAN single points with and without spin, in VASP, 7 runs (113 atoms): 473 to 696 s each on 16 vCPUs (AMD EPYC, Intel Xeon).", "final PBEsol single point without spin, in VASP, 10 runs (112 to 113 atoms): 319 to 724 s each on 32 vCPUs (AMD EPYC, Intel Xeon).", "final RPBE single point without spin, in VASP, 10 runs (112 to 113 atoms): 306 to 549 s each on 32 vCPUs (AMD EPYC, Intel Xeon).", "r²SCAN relaxation of the glass with its guest taken out, in VASP, 7 runs (112 atoms): 704 to 1,304 s each on 16 vCPUs (AMD EPYC, Intel Xeon).", "r²SCAN single points, saddles and vibrations along the guest's chains of hops, in VASP, 3 runs (113 atoms): 7,052 to 15,163 s each on 32 vCPUs (AMD EPYC, Intel Xeon).", "the guest in the host's atoms' places, on the learned potential PET-MAD-S 1.6, 3 runs (113 atoms): 2,459 to 3,642 s each on 32 vCPUs (AMD EPYC).", "r²SCAN single points of the guest's gas or crystal, in VASP (12 atoms): 258 s on 16 vCPUs (AMD EPYC).", "PBEsol single points of the guest's gas or crystal, in VASP (12 atoms): 180 s on 16 vCPUs (AMD EPYC).", "RPBE single points of the guest's gas or crystal, in VASP (12 atoms): 163 s on 16 vCPUs (AMD EPYC)."]}